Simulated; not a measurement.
{"formula": "CsRbV2Cl8", "space_group": "R-3", "property": "electric field gradients and quadrupole couplings", "method": {"name": "r²SCAN+U+rVV10 (U = 1 eV on V)", "program": "dft", "known_error": "In our tests on 74 crystals, none a known magnet or with a U, 83 quadrupole couplings lay typically 10% from the measured ones, but small ones can be far off, and in four salts with nearly degenerate d orbitals Fe's Mössbauer splittings were mostly 1.6 to 3 times too large."}, "notes": ["The gradients are for atoms at rest. Vzz is the tensor's principal value of largest size. A coupling is the size of eQVzz/h, for the isotope's tabulated quadrupole moment Q (Stone, IAEA, INDC(NDS)-0833, 2021). A site's number counts its element's sites in the structure's order.", "The gradients are those of the magnetic state, whose order, uneven filling of the orbitals or slight distortion can give a site a gradient or an asymmetry that the structure's symmetry forbids. Where it makes a site's atoms differ, the largest is given. An NQR line leaves out the hyperfine field of that order, which would split it.", "The remaining notes are on the crystal's structure and ground state.", "In our tests on five chlorides and bromides, the gap in r²SCAN with a U was up to 1.5 eV too narrow.", "r²SCAN+U+rVV10 can choose the wrong magnetic order, or give one to a crystal that really has none."], "caution": "The crystal's structure or ground state is in some doubt; see the notes after the results.", "structure": {"cell": {"a": 6.861, "c": 27.826}, "sites": [["Cs", "3a", 0, 0, 0], ["Rb", "3b", 0, 0, 0.5], ["V", "6c", 0, 0, 0.2575], ["Cl", "6c", 0, 0, 0.3379], ["Cl", "18f", -0.0031, 0.4036, 0.4363]], "relaxed_in": "r²SCAN+U+rVV10 (U = 1 eV on V)", "starting_structure": "a calculated one from the Alexandria database"}, "values": {"sites": {"Cs": {"Vzz_1e21_V_per_m2": -6.17, "asymmetry": 0.0, "isotope": "133Cs", "quadrupole_coupling_size_MHz": 0.512, "highest_NQR_line_MHz": 0.11}, "Rb": {"Vzz_1e21_V_per_m2": 0.78, "asymmetry": 0.0, "isotope": "87Rb", "quadrupole_coupling_size_MHz": 2.5, "highest_NQR_line_MHz": 1.25}, "V": {"Vzz_1e21_V_per_m2": 0.177, "asymmetry": 0.0, "isotope": "51V", "quadrupole_coupling_size_MHz": 0.223, "highest_NQR_line_MHz": 0.048}, "Cl1": {"Vzz_1e21_V_per_m2": 8.16, "asymmetry": 0.0, "Vzz_axis": "along c (towards a neighbouring V)", "isotope": "35Cl", "quadrupole_coupling_size_MHz": 16.1, "highest_NQR_line_MHz": 8.06}, "Cl2": {"Vzz_1e21_V_per_m2": 8.31, "asymmetry": 0.17, "Vzz_axis": "towards a neighbouring V", "isotope": "35Cl", "quadrupole_coupling_size_MHz": 16.4, "highest_NQR_line_MHz": 8.24}}}, "ground_state": {"method": "r²SCAN+U+rVV10", "program": "dft", "energy_above_hull_meV_per_atom": 96, "magnetic_order": "ferromagnetic", "kind_of_order_is_decided_in_this_method": false}, "notes_on_the_results": {"notes": ["By Löwdin's projections, Cl1's p orbital along the axis of Vzz holds 1.71 electrons, and the two across it 1.88 each on average; Cl2's p orbital along the axis of Vzz holds 1.71 electrons, and the two across it 1.89 each on average. These counts move charge from anions to cations, so they compare only between sites with like neighbours, and to about 0.03 electron. In our tests an imbalance of under 0.2 electron followed the gradient poorly.", "The remaining notes are on the crystal's structure and ground state.", "The magnetic order is undecided, since the lowest states are too close to rank with confidence.", "The gap depends on the order: in r²SCAN+U+rVV10 and on the same k-points, another state, with opposed spins and no net moment, has a gap that is 0.12 eV wider.", "The electrons with a U may settle in several states, and this is the lowest that a search found in this cell."]}, "run_times": {"this_property": ["r²SCAN+U+rVV10 single point with electric field gradients (12 atoms, 108 k-points, spin-polarised): 49 s on 16 vCPUs (Intel Xeon).", "r²SCAN+U+rVV10 single point (12 atoms, 108 k-points, spin-polarised): 36 s on 16 vCPUs (Intel Xeon).", "Together these used 23 vCPU-minutes."]}}